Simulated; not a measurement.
{"material": "amorphous SiO₂/largely crystalline HfO₂ with an oxide layer of 50% Mo and 50% P", "family": "dipole layers between amorphous silica and largely crystalline hafnia", "design": {"dopant": "Mo", "codopant": "P", "share": 50}, "added_cations_1e14_per_cm2": {"Mo": 3.63, "P": 3.63}, "method": "Learned potentials made this structure. NEP89 quenched the two films, and PET-MAD relaxed them, and then, with every mass set to 25 u, melted the middle of the stack at 5000 K, held it at 3200 K for 4.5 ps, cooled it to 1400 K in 9 ps and then to 100 K, and relaxed it. r²SCAN at 500 eV (PAW, Γ point, dipole correction) then relaxed it for up to 12 steps, towards 0.12 eV/Å. Atoms tagged 0 stayed where the potentials put them, and those tagged 2 moved as one body. The undoped stacks' and crystalline oxides' values were calculated beforehand in the DFT code, with the same PAW files. A threshold shift is the vacuum step of a blank, which is the same stack with a layer of HfO₂, less this stack's. In trials with P alone, no chain of bonds joined the silica to the hafnia in 3 of 16 cells. The shift of such a cell is that of two separate faces with the oxide between them, and not of a bonded gate stack.", "check_against_measurements": "This method missed its check: for six elements, differences between mean shifts were 0.32 V off, where 0.25 was allowed and predicting no change gives 0.44. That supports a large change's direction, and not its size. The other quantities are unchecked. No measured shift was compared for Mo. No measured shift was compared for P.", "limits": "There is no silicon channel, gate metal or fixed charge, and the layer was put at the interface by hand. The potentials have no explicit long-range electrostatics. PET-MAD's energies favour large dipoles more than r²SCAN's do, so it probably exaggerates differences between layers. The slab's free faces can set its gap. The melt's height is fixed by an assumed volume for each oxide, which the added thickness mostly repeats.", "note": "This is one small glass. Its step scatters from glass to glass by 0.6 to 1.2 V, depending on the layer, so only the mean of many is a prediction. A state's shares are as the DFT code divides it among the atoms, and another division would give other shares.", "zero_of_the_shifts": "The blank only adds HfO₂ to HfO₂, which should shift nothing, yet its vacuum step lies 0.26 ± 0.05 V from that of the stack with no layer, for an unknown cause. So the zero of these shifts is unsure by about that much, and those from the blank were mostly more negative than the measured ones.", "threshold_shift_of_all_cells_V": {"mean": -0.335, "standard_error": 0.084, "cells": 124, "mean_from_the_stack_with_no_layer": -0.061}, "r2SCAN": {"vacuum_step_hafnia_less_silica_eV": -1.47, "slab_gap_eV": 2.217, "highest_filled_state_shares": {"Si": 0.0, "O": 0.95, "Hf": 0.0, "Mo": 0.01, "P": 0.04}, "lowest_empty_state_shares": {"Si": 0.01, "O": 0.38, "Hf": 0.01, "Mo": 0.59, "P": 0.0}, "threshold_shift_V": -0.672, "largest_force_left_eV_per_angstrom": 0.084, "dopants": {"Mo": {"effective_coordination_number": 3.8, "oxygen_bond_angstrom": 1.779, "share_of_its_oxygens_on_Si": 0.12, "share_of_its_oxygens_on_Hf": 0.24}, "P": {"effective_coordination_number": 3.84, "oxygen_bond_angstrom": 1.538, "share_of_its_oxygens_on_Si": 0.14, "share_of_its_oxygens_on_Hf": 0.36}}, "Si_O_Si_bridges": 46, "oxygens_on_one_Si": 4, "O_O_bonds": 0}, "structure_from_the_learned_potentials": {"cell_angstrom": [10.5, 10.5, 31.0], "elements": "Si Si O O O Si O Si Si O O Si O O Si O O O O O O Si O O Si Si Si Si O O O Si O O O O Si O Si O O O O O Si O O O Si O O Si O Si O O Si O O O Si O Si O O O O O Si O Si O Hf O Hf O O O O O O O O O Hf Hf Hf Hf O O O O O O O Hf Hf Hf O O O O O Hf Hf O O O O Hf O Hf O O O Hf O Hf Hf O Hf O O Hf O O O O Hf Hf Hf O Hf O O O O O Hf O Hf O O O O O Mo O O P Mo O O P O P O Mo Mo O O O O O O P O O O O O O O O", "tags": "110100111011100001001011010000100110001000000011011111000101111100111011111111111121212121222112112221222221222212122122121212212121112121111222111111111111111111111111111111", "positions_angstrom": [[9.214, 5.016, 12.922], [5.682, 7.496, 9.686], [6.332, 1.3, 5.397], [2.491, 5.736, 12.742], [5.314, 8.679, 8.604], [4.929, 1.329, 6.25], [8.008, 1.635, 13.21], [8.116, 3.587, 10.724], [1.239, 0.677, 12.44], [9.841, 3.925, 7.124], [6.886, 2.596, 10.997], [10.264, 9.92, 14.617], [1.644, 3.42, 11.43], [1.359, 10.039, 5.643], [8.41, 9.022, 7.591], [3.289, 8.158, 5.824], [5.456, 6.79, 6.62], [8.047, 4.803, 11.792], [3.045, 9.826, 7.836], [9.927, 9.384, 7.162], [4.479, 6.556, 10.211], [8.284, 3.799, 7.585], [5.442, 1.021, 12.335], [0.419, 1.922, 13.105], [10.483, 0.13, 6.288], [8.353, 7.856, 13.418], [7.74, 1.018, 6.171], [6.879, 6.454, 7.314], [4.402, 2.863, 6.33], [0.426, 1.409, 7.159], [0.837, 0.917, 10.871], [3.821, 6.833, 6.603], [3.861, 0.31, 5.56], [6.034, 2.983, 18.412], [9.341, 3.726, 13.94], [8.003, 7.577, 6.986], [0.567, 2.962, 7.55], [3.082, 6.84, 8.081], [0.514, 2.503, 10.681], [7.867, 2.301, 7.158], [8.279, 9.181, 9.183], [9.19, 0.723, 5.417], [6.716, 6.516, 8.934], [3.444, 5.372, 5.976], [4.472, 10.071, 8.61], [1.948, 3.514, 6.976], [9.685, 0.908, 14.986], [4.213, 10.456, 10.187], [2.856, 9.693, 6.206], [8.834, 6.352, 13.739], [9.483, 2.806, 11.113], [3.38, 5.801, 9.275], [6.431, 8.256, 10.871], [9.46, 2.088, 13.824], [8.104, 3.951, 9.177], [0.556, 2.949, 9.168], [3.469, 4.04, 6.926], [0.613, 9.901, 13.211], [7.447, 10.14, 6.953], [9.044, 8.888, 14.45], [6.986, 1.327, 11.988], [2.849, 0.676, 12.437], [1.562, 5.023, 11.625], [0.05, 5.368, 12.059], [3.98, 4.497, 8.431], [5.157, 0.792, 7.784], [2.064, 5.596, 10.183], [7.627, 0.085, 11.195], [4.224, 0.094, 11.817], [7.414, 4.981, 6.89], [7.832, 9.067, 10.747], [8.73, 8.305, 11.879], [7.731, 6.29, 21.422], [0.625, 7.78, 19.992], [7.657, 0.95, 21.585], [4.212, 4.958, 19.941], [2.556, 3.341, 18.033], [6.09, 2.574, 21.869], [9.147, 10.465, 18.361], [4.492, 5.743, 17.399], [5.9, 5.355, 21.723], [9.314, 2.546, 21.878], [2.405, 9.542, 25.595], [5.79, 7.818, 21.615], [2.402, 2.858, 24.069], [2.566, 3.646, 20.079], [5.902, 8.107, 24.075], [9.527, 9.161, 20.159], [4.153, 6.703, 23.589], [5.812, 0.067, 21.785], [9.404, 9.538, 25.6], [7.652, 9.225, 23.782], [2.402, 1.482, 25.542], [9.34, 7.816, 21.939], [4.164, 6.83, 14.106], [4.155, 0.192, 25.166], [2.265, 9.09, 20.358], [9.388, 3.603, 20.015], [2.403, 6.732, 25.544], [0.653, 9.225, 23.779], [0.656, 6.704, 23.588], [9.498, 0.009, 21.742], [0.653, 3.975, 23.776], [5.903, 2.858, 24.069], [7.654, 0.191, 25.168], [2.4, 4.29, 25.596], [7.651, 6.705, 23.588], [2.169, 5.306, 21.26], [4.152, 1.454, 23.585], [7.653, 5.442, 25.168], [0.655, 1.453, 23.584], [9.403, 2.858, 24.069], [10.209, 5.134, 18.897], [5.904, 4.286, 25.598], [7.619, 9.755, 20.367], [4.152, 5.442, 25.17], [7.654, 1.454, 23.585], [5.746, 9.222, 20.093], [0.654, 5.441, 25.167], [9.403, 6.728, 25.542], [0.664, 1.239, 21.504], [4.153, 3.976, 23.781], [2.442, 7.8, 21.948], [9.403, 8.108, 24.073], [2.44, 2.578, 21.95], [4.156, 9.228, 23.778], [9.403, 1.478, 25.538], [9.832, 7.537, 17.261], [2.404, 8.108, 24.072], [4.06, 1.072, 21.561], [0.654, 0.192, 25.165], [3.64, 7.6, 19.609], [4.121, 6.438, 21.35], [5.822, 0.403, 18.653], [5.902, 9.536, 25.603], [3.953, 10.116, 20.097], [9.404, 4.288, 25.596], [4.146, 2.407, 20.09], [5.804, 3.794, 20.288], [8.059, 1.836, 19.708], [0.576, 6.493, 21.523], [5.904, 1.476, 25.536], [7.654, 3.976, 23.779], [5.9, 6.727, 25.544], [8.332, 7.297, 19.667], [0.725, 10.334, 19.955], [9.02, 6.346, 18.151], [7.617, 4.688, 19.984], [2.574, 8.011, 17.014], [2.869, 6.044, 14.242], [4.436, 7.382, 17.656], [1.764, 7.211, 14.72], [5.927, 7.854, 18.579], [8.648, 1.374, 18.264], [2.76, 4.895, 15.127], [5.987, 1.608, 17.773], [3.195, 9.284, 14.907], [5.117, 8.673, 14.231], [3.004, 1.924, 16.988], [4.942, 1.673, 16.641], [9.545, 2.558, 18.038], [0.733, 2.737, 20.106], [5.096, 8.094, 16.151], [5.707, 10.162, 14.698], [6.735, 7.92, 13.69], [2.131, 8.475, 15.607], [2.558, 0.519, 17.838], [7.469, 1.439, 17.174], [2.16, 1.903, 15.531], [9.523, 5.224, 21.509], [7.86, 5.63, 17.153], [2.309, 0.013, 21.892], [4.447, 9.134, 12.541], [0.83, 9.318, 15.733]]}, "structure_after_r2SCAN": {"cell_angstrom": [10.5, 10.5, 31.0], "elements": "Si Si O O O Si O Si Si O O Si O O Si O O O O O O Si O O Si Si Si Si O O O Si O O O O Si O Si O O O O O Si O O O Si O O Si O Si O O Si O O O Si O Si O O O O O Si O Si O Hf O Hf O O O O O O O O O Hf Hf Hf Hf O O O O O O O Hf Hf Hf O O O O O Hf Hf O O O O Hf O Hf O O O Hf O Hf Hf O Hf O O Hf O O O O Hf Hf Hf O Hf O O O O O Hf O Hf O O O O O Mo O O P Mo O O P O P O Mo Mo O O O O O O P O O O O O O O O", "tags": "110100111011100001001011010000100110001000000011011111000101111100111011111111111121212121222112112221222221222212122122121212212121112121111222111111111111111111111111111111", "positions_angstrom": [[9.293, 4.924, 12.929], [5.69, 7.5, 9.686], [6.332, 1.3, 5.397], [2.585, 5.494, 12.767], [5.314, 8.679, 8.604], [4.929, 1.329, 6.25], [8.059, 1.603, 13.246], [8.167, 3.525, 10.712], [1.296, 0.602, 12.385], [9.841, 3.925, 7.124], [6.951, 2.517, 10.986], [10.364, 9.824, 14.564], [1.714, 3.312, 11.39], [1.359, 10.039, 5.643], [8.41, 9.022, 7.591], [3.289, 8.158, 5.824], [5.456, 6.79, 6.62], [8.12, 4.718, 11.807], [3.045, 9.826, 7.836], [9.927, 9.384, 7.162], [4.484, 6.564, 10.209], [8.284, 3.799, 7.585], [5.494, 1.005, 12.351], [0.453, 1.833, 13.038], [10.483, 0.13, 6.288], [8.452, 7.769, 13.365], [7.74, 1.018, 6.171], [6.879, 6.454, 7.314], [4.402, 2.863, 6.33], [0.426, 1.409, 7.159], [0.895, 0.838, 10.815], [3.821, 6.833, 6.603], [3.861, 0.31, 5.56], [5.983, 2.918, 18.279], [9.446, 3.648, 13.954], [8.003, 7.577, 6.986], [0.567, 2.962, 7.55], [3.082, 6.84, 8.081], [0.553, 2.424, 10.654], [7.867, 2.301, 7.158], [8.279, 9.181, 9.183], [9.19, 0.723, 5.417], [6.716, 6.516, 8.934], [3.444, 5.372, 5.976], [4.472, 10.071, 8.61], [1.948, 3.514, 6.976], [9.802, 0.811, 14.961], [4.25, 10.478, 10.18], [2.856, 9.693, 6.206], [8.939, 6.278, 13.728], [9.52, 2.716, 11.087], [3.394, 5.8, 9.275], [6.462, 8.234, 10.87], [9.534, 2.01, 13.826], [8.104, 3.951, 9.177], [0.556, 2.949, 9.168], [3.469, 4.04, 6.926], [0.691, 9.813, 13.149], [7.447, 10.14, 6.953], [9.133, 8.809, 14.397], [7.048, 1.282, 12.019], [2.901, 0.634, 12.422], [1.627, 4.905, 11.615], [0.127, 5.262, 12.058], [3.98, 4.497, 8.431], [5.157, 0.792, 7.784], [2.099, 5.552, 10.199], [7.699, 0.009, 11.284], [4.285, 0.085, 11.806], [7.414, 4.981, 6.89], [7.875, 9.016, 10.751], [8.807, 8.199, 11.818], [7.678, 6.216, 21.287], [0.585, 7.71, 19.868], [7.593, 0.846, 21.447], [4.137, 4.882, 19.835], [2.477, 3.314, 17.885], [6.02, 2.485, 21.721], [9.108, 10.422, 18.23], [4.689, 5.633, 17.404], [5.849, 5.277, 21.586], [9.244, 2.443, 21.752], [2.338, 9.434, 25.457], [5.745, 7.744, 21.522], [2.336, 2.75, 23.931], [2.477, 3.584, 19.925], [5.836, 7.999, 23.937], [9.47, 9.096, 19.998], [4.086, 6.596, 23.451], [5.735, -0.012, 21.644], [9.338, 9.43, 25.462], [7.586, 9.118, 23.644], [2.336, 1.374, 25.404], [9.276, 7.724, 21.798], [4.298, 6.763, 13.9], [4.088, 0.085, 25.028], [2.221, 9.009, 20.238], [9.329, 3.524, 19.95], [2.337, 6.625, 25.406], [0.587, 9.118, 23.641], [0.59, 6.597, 23.45], [9.439, -0.084, 21.59], [0.586, 3.868, 23.638], [5.837, 2.751, 23.931], [7.588, 0.084, 25.03], [2.334, 4.183, 25.458], [7.585, 6.598, 23.45], [2.105, 5.218, 21.154], [4.085, 1.347, 23.447], [7.587, 5.334, 25.03], [0.589, 1.346, 23.446], [9.337, 2.75, 23.931], [10.349, 5.081, 18.996], [5.838, 4.179, 25.46], [7.55, 9.652, 20.23], [4.086, 5.334, 25.032], [7.588, 1.346, 23.447], [5.646, 9.152, 20.005], [0.588, 5.334, 25.029], [9.337, 6.621, 25.404], [0.614, 1.132, 21.371], [4.087, 3.868, 23.643], [2.382, 7.703, 21.812], [9.337, 8.0, 23.935], [2.377, 2.483, 21.811], [4.09, 9.12, 23.64], [9.337, 1.37, 25.4], [10.03, 7.41, 17.153], [2.338, 8.001, 23.934], [3.988, 1.017, 21.411], [0.588, 0.085, 25.027], [3.726, 7.565, 19.521], [4.064, 6.348, 21.237], [5.764, 0.342, 18.518], [5.836, 9.428, 25.465], [3.869, 10.091, 19.935], [9.338, 4.181, 25.458], [4.066, 2.356, 19.942], [5.739, 3.725, 20.153], [7.999, 1.757, 19.584], [0.499, 6.383, 21.367], [5.838, 1.368, 25.398], [7.588, 3.868, 23.641], [5.834, 6.62, 25.406], [8.373, 7.195, 19.506], [0.69, 10.257, 19.815], [9.208, 6.25, 18.075], [7.573, 4.611, 19.86], [2.707, 7.923, 16.942], [3.06, 5.935, 14.192], [4.568, 7.284, 17.557], [1.926, 7.079, 14.659], [6.017, 7.815, 18.484], [8.599, 1.33, 18.138], [3.083, 4.857, 15.173], [5.939, 1.544, 17.638], [3.312, 9.18, 14.829], [5.228, 8.602, 14.14], [2.97, 1.932, 16.805], [4.907, 1.624, 16.494], [9.485, 2.524, 17.922], [0.666, 2.628, 19.994], [5.212, 7.904, 16.006], [5.845, 10.068, 14.653], [6.832, 7.831, 13.605], [2.257, 8.361, 15.53], [2.493, 0.509, 17.596], [7.425, 1.374, 17.044], [2.153, 1.932, 15.331], [9.43, 5.12, 21.464], [8.138, 5.445, 17.048], [2.255, -0.089, 21.771], [4.535, 9.109, 12.48], [0.948, 9.185, 15.647]]}, "run_times": ["melt and quench of 2 cells with the learned potential PET-MAD, 64 runs (174 atoms): 2,265 to 5,448 s each on 4 vCPUs (AMD EPYC, Intel Xeon).", "r²SCAN relaxation, 127 runs (174 atoms): 117 to 1,138 s each on 16 vCPUs (AMD EPYC, Intel Xeon).", "HSE06 single point, 4 runs (174 atoms): 547 to 857 s each on 16 vCPUs (AMD EPYC)."]}